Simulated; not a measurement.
{"title": "On bare hexagonal La₂O₃(0001), B(CH₃)₃ converts the oxide: one La atom leaves with CH₃ ligands, and the rest of the reagent stays", "sort": "conversion", "process": "A model of a step in thermal atomic layer etching. Materials and reagents are varied systematically, so this pair needn't be a known or workable etch.", "surface": "bare hexagonal La₂O₃(0001). The reacting atom is one of the top La atoms, chosen for its low coordination. It starts with 6 O as neighbours.", "notation": "Each energy is that of its equation's right side less the left, so it's negative where energy is released. What isn't in square brackets is a gas.", "series": [{"series": "On oxides, B(CH₃)₃ converts the oxide: a metal atom leaves with CH₃ ligands, and the rest of the reagent stays", "what_changes": "the surface", "here": "bare hexagonal La₂O₃(0001)"}, {"series": "On bare hexagonal La₂O₃(0001), a reagent converts the oxide: one La atom leaves with CH₃ ligands, and the rest of the reagent stays", "what_changes": "the reagent", "here": "B(CH₃)₃"}, {"series": "On bare hexagonal La₂O₃(0001), M(CH₃)₃ converts the oxide: one La atom leaves with CH₃ ligands, and the rest of the reagent stays", "what_changes": "the central atom M", "here": "B"}], "method": {"slab": "The slab was cut from the bulk crystal, with 2 layers of five planes, of which the lowest is held. Its back is bare and relaxed. For this record DFT relaxed all but the 45 held atoms of the slab's 90 (La₃₆O₅₄), in a periodic cell of 11.79 by 11.79 Å at 120° (1.20 nm²) that is 30 Å high.", "dft": "Plane-wave PAW DFT in our DFT code, with a cutoff of 570 eV (around which the plane waves fade out), a 2×2 mesh of k-points shifted from Γ by 0.5 and 0.5 of a step, Gaussian smearing of 0.02 eV and a dipole correction. Each gas is one molecule in a box, at the same cutoff. Structures were converged on r²SCAN+rVV10's own forces, to 0.03 eV/Å unless a doubt says otherwise, by our optimiser, in which a learned potential only chooses the next point. Each energy is then a single point with a search for lower electronic states, magnetic ones included. The values in HSE06-D3(BJ), rev-vdW-DF2, RPBE and ωB97M-V are such single points on r²SCAN+rVV10's structures, and not those methods' own minima or saddles. RPBE has no dispersion term, so can put a state that dispersion binds, as it does a large adsorbed molecule, far too high.", "search": "Each changed surface was searched with the potential PET-MAD-S 1.6, learned from r²SCAN without spin, with D3(BJ) added, in 432 relaxations from random starts, short hot dynamics, ligands placed anew and hops of anions. Only forms in which every ligand is whole and bonded to some metal atom or the new centre, and no other metal atom has moved by over 1.6 Å, were counted. Those counts include a deeper search, from new starts and with more moves of anions, for the surface with 1 B in place of its La atom. Molecules' shapes and spins were searched with the learned potential OrbMol-v2. DFT relaxed the lowest one or few of each, and its own lowest is given. A lower form may exist."}, "known_errors": ["This sort of step hasn't been checked against measurements on surfaces.", "A search with twice the effort and another seed led DFT to a form of one of the changed surfaces over 0.1 eV lower in 11 of 46 repeated cases (by up to 1.33 eV). Those repeats were made without any deeper search. On halides, slabs with 1.5 to 2.1 times the atoms changed 12 cases' energies by 0.076 eV on average (2.1% of their mean size), and by at most 0.22. VASP, on the same structures and where it found the same total moments, changed 26 cases' energies by 0.035 eV on average (1.3% of their mean size), and by at most 0.18. A finer k-mesh changed 24 cases' energies by 0.007 eV on average (0.2% of their mean size), and by at most 0.08.", "With two or more ligands on the atom, one search alone can miss a far lower form. ", "Molecules and crystals passed our check of the changes between like cases, against measured or tabulated enthalpies, which include the vibrations that these energies lack. r²SCAN+rVV10's mean errors, with their shares of the enthalpies' mean size, were 0.17 eV (5%) for 19 sublimations of halides, 0.10 eV (9%) for 13 gaseous dimers and adducts, 0.31 eV (33%) for 9 gas reactions that each exchange two to four F for Cl (half of it from InF₃ alone) and 0.33 eV (35%) for 4 reactions that form gaseous acetylacetonates. In the first two groups its values mostly lie above the enthalpies. On r²SCAN+rVV10's structures the four shares were 4, 8, 50 and 52% in HSE06-D3(BJ); 11, 10, 39 and 46% in rev-vdW-DF2; 43, 42, 41 and 53% in RPBE; 4, 5, 35 and 24% in ωB97M-V.", "Energies are electronic ones, extrapolated to no smearing, with no zero-point, thermal or entropy terms and no spin–orbit coupling. They hold for this slab and coverage, and the slab's size wasn't varied for this case.", "These are differences between minima. No barrier was calculated, nor any decomposition of the ligands, and each gas is the one written molecule, though some would condense or form larger ones.", "A conversion counts from the free reagent and the bare surface, so it includes the binding of all that stays. The merely adsorbed reagent may lie far lower, so a negative value doesn't show that the oxide is etched."], "values": [{"quantity": "energy of the conversion", "definition": "[the starting surface] + B(CH₃)₃ → [the surface with 1 B in place of its La atom] + La(CH₃)₃", "eV": {"r²SCAN+rVV10": 5.57, "HSE06-D3(BJ)": 5.63, "rev-vdW-DF2": 5.45, "RPBE": 4.61, "ωB97M-V": 5.89}, "agreement": "The 4 methods with dispersion agree on the sign, and span 0.44 eV, or 8% of r²SCAN+rVV10's value. RPBE, without dispersion, has the same sign as r²SCAN+rVV10."}], "states": {"about": "All of these are r²SCAN+rVV10's, unless a key names another method. An atom's number is its place in the cell, and a bonded neighbour is any atom within about 1.3 times the sum of the covalent radii. A slab's gap and edges are those of the whole thin slab at its k-points, surface states and underside included, so they aren't the material's own. Those points omit Γ, so they can overstate even the slab's gap, and serve only to compare states. Where a molecule has no bound empty level, its LUMO is a state of its box. The dipole is the whole cell's, and is positive where its positive end is on top. Numbers differ from state to state. Positions are those of the reacting atom, its ligands and their bonded neighbours, or of the atoms around a vacancy, with the vacuum along +z.", "each": [{"state": "the starting surface", "formula": "La₃₆O₅₄", "bonded_neighbours_Å": {"La78": "O87 2.35, O90 2.35, O86 2.35, O69 2.72, O70 2.72, O72 2.72"}, "bonds_that_tie_it_to_the_surface_Å": {"La78": [2.35, 2.35, 2.35, 2.72, 2.72, 2.72]}, "bader_charges_e": {"La78": 2.09}, "gap_eV": {"r²SCAN+rVV10": 4.45, "HSE06-D3(BJ)": 5.39}, "band_edges_from_the_vacuum_eV": {"r²SCAN+rVV10": {"highest_filled": -5.74, "lowest_empty": -1.29}, "HSE06-D3(BJ)": {"highest_filled": -6.37, "lowest_empty": -0.98}}, "dipole_e_Å": 0.01, "positions_Å": "O69 0.00 6.80 14.16; O70 1.96 10.20 14.16; O72 3.92 6.80 14.16; La78 1.96 7.94 15.67; O86 1.96 5.67 16.27; O87 0.00 9.07 16.27; O90 3.92 9.07 16.27"}, {"state": "B(CH₃)₃", "formula": "BC₃H₉", "bonded_neighbours_Å": {"B1": "C10 1.57, C2 1.57, C6 1.57"}, "bader_charges_e": {"B1": 2.08, "C10": -0.67}}, {"state": "the surface with 1 B in place of its La atom", "formula": "La₃₅BO₅₄", "other_starts_relaxed_by_dft_lie_higher_by_eV": [0.07], "bonded_neighbours_Å": {"B90": "O89 1.37, O85 1.37, O72 1.44"}, "bonds_that_tie_it_to_the_surface_Å": {"B90": [1.37, 1.37, 1.44]}, "bader_charges_e": {"B90": 2.37}, "gap_eV": {"r²SCAN+rVV10": 3.94, "HSE06-D3(BJ)": 4.72}, "band_edges_from_the_vacuum_eV": {"r²SCAN+rVV10": {"highest_filled": -5.2, "lowest_empty": -1.26}, "HSE06-D3(BJ)": {"highest_filled": -5.8, "lowest_empty": -1.08}}, "dipole_e_Å": 0.14, "positions_Å": "O72 4.10 6.71 14.12; O85 2.45 6.20 15.72; O89 3.71 8.38 15.73; B90 3.32 7.15 15.26"}, {"state": "La(CH₃)₃", "formula": "LaC₃H₉", "bonded_neighbours_Å": {"La1": "C6 2.46, C2 2.46, C10 2.46"}, "bader_charges_e": {"La1": 1.84, "C2": -0.49, "C6": -0.49, "C10": -0.49}, "homo_lumo_gap_eV": {"r²SCAN+rVV10": 3.45, "HSE06-D3(BJ)": 3.88}, "positions_Å": "La1 9.21 7.34 9.07; C2 6.78 7.14 9.41; H3 6.43 6.11 9.28; H4 6.48 7.46 10.42; H5 6.22 7.76 8.70; C6 10.10 8.51 11.05; H7 10.94 7.97 11.50; H8 10.47 9.51 10.79; H9 9.34 8.63 11.83; C10 9.50 8.90 7.18; H11 8.53 9.24 6.80; H12 10.07 9.79 7.48; H13 10.03 8.45 6.33"}]}, "run_times": ["r²SCAN+rVV10 relaxation in our DFT code, with the learned potential PET-MAD choosing the steps, 3 runs (90 atoms): 78 to 136 s each on 16 vCPUs (AMD EPYC).", "r²SCAN+rVV10 single point in our DFT code, with a search for lower electronic states, 3 runs (90 atoms): 175 to 196 s each on 16 vCPUs (AMD EPYC).", "search for low forms with the learned potential PET-MAD and D3(BJ), 4 runs (90 to 92 atoms): 1,092 to 3,362 s each on 16 vCPUs (AMD EPYC, Intel Xeon).", "search for low forms with the learned potential PET-MAD and D3(BJ) (90 atoms): 1,950 s on 32 vCPUs (AMD EPYC).", "rev-vdW-DF2 single point in our DFT code, with a search for lower electronic states, 2 runs (90 atoms): 117 to 163 s each on 16 vCPUs (AMD EPYC).", "RPBE single point in our DFT code, with a search for lower electronic states, 2 runs (90 atoms): 113 to 148 s each on 16 vCPUs (AMD EPYC).", "HSE06-D3(BJ) single point in our DFT code, with a search for lower electronic states, 2 runs (90 atoms): 29 to 36 s each on one H200.", "ωB97M-V single point in our DFT code, with a search for lower electronic states, 2 runs (90 atoms): 76 to 90 s each on one H200.", "search for a molecule's low forms with the learned potential OrbMol-v2, 2 runs (13 atoms): 21 to 26 s each on 8 vCPUs (AMD EPYC).", "r²SCAN+rVV10 relaxation of a molecule in our DFT code, with the learned potential OrbMol-v2 choosing the steps, 2 runs (13 atoms): 19 to 27 s each on 16 vCPUs (AMD EPYC).", "r²SCAN+rVV10 single point of a molecule in our DFT code, with a search for lower electronic states, 2 runs (13 atoms): 42 to 58 s each on 8 vCPUs (AMD EPYC).", "rev-vdW-DF2 single point of a molecule in our DFT code, with a search for lower electronic states, 2 runs (13 atoms): 24 to 27 s each on 8 vCPUs (AMD EPYC).", "RPBE single point of a molecule in our DFT code, with a search for lower electronic states, 2 runs (13 atoms): 14 to 17 s each on 8 vCPUs (AMD EPYC).", "HSE06-D3(BJ) single point of a molecule in our DFT code, with a search for lower electronic states (13 atoms): 39 s on 8 vCPUs (AMD EPYC).", "a run of our DFT code that needed more memory (13 atoms): 47 s on 8 vCPUs (AMD EPYC).", "ωB97M-V single point of a molecule in our DFT code, with a search for lower electronic states, 2 runs (13 atoms): 16 to 29 s each on one H200.", "HSE06-D3(BJ) single point of a molecule in our DFT code, with a search for lower electronic states (13 atoms): 13 s on one H200."]}